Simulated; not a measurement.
{"material": "Ni₃Si on AlGaN₂(0001)", "family": "contacts to nitride semiconductors", "design": {"semiconductor": "AlGaN2", "face": "(0001)", "contact": "Ni3Si"}, "name": "Ni₃Si on AlGaN₂(0001)", "semiconductor": "AlGaN2", "semiconductor_face": "(0001)", "contact": "Ni3Si", "contact_structure": "Cu₃Au type", "contact_space_group": "Pm-3m", "spin": "none, so any magnetic order is left out", "terminating_element": null, "segregated_element": null, "method": "Periodic cells of alternating semiconductor and contact, each with two interfaces and its own orientation of the contact, which takes the strain. The learned potential PET-MAD chose each cell's endings and arrangement. Our DFT code then relaxed all but the semiconductor's middle in r²SCAN (PAW, 480 eV). A barrier joins r²SCAN's Fermi level to the bulk's HSE06 band edges through the electrostatic potential in that middle, with spin–orbit coupling in the valence edge. It is the named face's, and the interface energy is the mean of that face's and the opposite one's. The interface energy is against the bulk semiconductor and the strained contact, whose strain energy is the learned potential's, at the chemical potentials given, which are in the middle of any range that is left free, and against the pure element for any added atoms. That with no reservoir has each cell at the potentials that favour it least, of those that the two crystals allow with the difference between the two mixed elements held as given. A relaxation has settled once its forces are under 0.12 eV/Å and the next step promises under 0.03 eV, or once they are under 0.35 eV/Å and two steps have gained under 0.03 eV.", "check_against_measurements": {"summary": "This method failed its comparison with measurements on such contacts. Against published electron barriers of 13 contacts on GaN and AlN, it was 1.16 eV off (root mean square), though studies of n-type and p-type layers differ by more than that among themselves. Within one study, the difference between two contacts was 1.00 eV off, which is worse than the 0.42 eV of predicting none. AlGaN₂, BN, most compounds and interface energies are unchecked. That comparison came before the search was made to favour stoichiometric faces, and a rerun of most of its cases was still worse than predicting none. The calculated gaps of GaN and AlN are 3.15 and 5.61 eV, against a measured 3.43 (Liu et al., MRS Proceedings) and 6.02 (Physical Review B 82, 075208, 2010). So these values are this method's, and aren't known to be a real contact's.", "properties": {}}, "notes": ["across this face the ordered alloy is a stack of pure planes, and each face is tried with only three of its four endings, so which parent compound's layer the contact meets, and a surplus of up to a plane, needn't be a preference", "on this polar face the barrier is rough, as the potential's slope in the semiconductor's middle is followed in a straight line to the face", "every interface is clean and at 0 K; the search lets the outer 3 to 4 Å of each crystal mix, which for a reactive metal can take up most or all of the contact, as that may be only 11 Å thick", "the search is short and can miss the lowest arrangement, and the barriers have no image lowering or band bending", "the k-mesh is shifted to leave out the zone's centre, so states at a band's very edge aren't sampled; a negative barrier means that the Fermi level lies in the band, and its size is rough", "VASP supplied the band edges' small steps from the k-mesh to the true extrema, and the spin–orbit shift", "the two mixed elements' chemical potentials differ as the energies of formation of AlN and GaN do, or as nearly as the contact allows", "in choosing the cells, any more or less N than a stoichiometric face has was priced at whichever end of the semiconductor's range of chemical potentials favours it least", "AlGaN₂ is an ordered crystal, which stands for the alloy with equal parts", "the search could add or remove outer atoms, so the element that meets the contact needn't be the one that usually ends this face"], "electron_barrier_eV": 2.31, "hole_barrier_eV": 1.88, "hse06_band_gap_eV": 4.18, "interface_energy_J_per_m2": 1.71, "interface_energy_with_no_reservoir_J_per_m2": 2.22, "values_are": "means over the cells", "cells_without_a_result": 0, "barrier_standard_error_eV": 0.19, "barrier_standard_error_is": "from the 0.27 eV by which such a contact's cells usually scatter", "chemical_potentials_against_the_elements_eV": {"Al": -2.6, "Ga": -0.65, "N": -0.65, "Ni": -0.29, "Si": -0.87}, "cells": [{"contact_face": "(111)", "contact_strains_percent": [-1.9, -1.9], "area_angstrom2": 60.0, "formula": "Al28Ga34N63Ni57Si23", "electron_barrier_eV": 2.13, "hole_barrier_eV": 2.05, "interface_energy_J_per_m2": 1.64, "rough_electron_barrier_at_the_opposite_face_eV": 1.18, "k_mesh": [4, 4, 1], "largest_force_eV_per_angstrom": 0.114, "relaxation_settled": true, "thickest_mixed_layer_angstrom": 0.1, "contact_atoms": 80, "contact_atoms_over_3.6_angstrom_from_the_semiconductors": 59, "structure_from_the_learned_potential": {"lattice_angstrom": [[-1.573, 8.172, 0.0], [-6.291, -5.448, 0.0], [-0.998, -3.996, 37.268]], "species": ["Si", "Si", "Si", "Ni", "Ni", "Ni", "Ni", "Ni", "Ni", "Ni", "Ni", "Ni", "Ni", "Ni", "Si", "Si", "Si", "Si", "Ni", "N", "N", "N", "N", "N", "N", "N", "Ga", "Ga", "Ga", "Ga", "Ga", "Ga", "Ga", "N", "N", "N", "N", "N", "N", "N", "Al", "Al", "Al", "Al", "Al", "Al", "Al", "N", "N", "N", "N", "N", "N", "N", "Ga", "Ga", "Ga", "Ga", "Ga", "Ga", "Ga", "N", "N", "N", "N", "N", "N", "N", "Al", "Al", "Al", "Al", "Al", "Al", "Al", "N", "N", "N", "N", "N", "N", "N", "Ga", "Ga", "Ga", "Ga", "Ga", "Ga", "Ga", "N", "N", "N", "N", "N", "N", "N", "Al", "Al", "Al", "Al", "Al", "Al", "Al", "N", "N", "N", "N", "N", "N", "N", "Ga", "Ga", "Ga", "Ga", "Ga", "Ga", "Ga", "N", "N", "N", "N", "N", "N", "N", "Al", "Al", "Al", "Al", "Al", "Al", "Al", "N", "N", "N", "N", "N", "N", "N", "Ga", "Ga", "Si", "Ga", "Ga", "Ga", "Ga", "Ni", "Ni", "Ni", "Ni", "Ni", "Ni", "Ni", "Ni", "Ni", "Si", "Si", "Si", "Ni", "Si", "Ni", "Ni", "Ni", "Ni", "Si", "Ni", "Ni", "Ni", "Ni", "Si", "Ni", "Ni", "Ni", "Ni", "Ni", "Ni", "Ni", "Ni", "Ni", "Si", "Si", "Si", "Ni", "Ni", "Ni", "Ni", "Ni", "Ni", "Ni", "Ni", "Ni", "Si", "Si", "Si", "Ni", "Ni", "Ni", "Ni", "Ni", "Ni", "Ni", "Ni", "Ni", "Si", "Si", "Si"], "cartesian_positions_angstrom": [[-6.509, 0.672, -14.372], [-4.943, 5.202, -14.281], [-1.856, 1.527, -14.314], [-1.008, 3.833, -14.308], [-2.603, -0.745, -14.322], [-1.79, 7.856, -14.287], [-4.225, 1.073, -14.222], [-2.578, 5.681, -14.243], [-5.776, -3.507, -14.029], [-4.915, -1.232, -14.068], [-5.744, 2.905, -14.034], [-3.402, 3.437, -13.96], [-6.607, -0.372, -12.34], [-2.82, 0.518, -12.338], [-4.312, 2.325, -12.304], [-0.424, 0.537, -12.304], [-2.576, 4.812, -12.27], [-5.477, -2.338, -12.216], [-1.515, 2.713, -12.231], [-3.118, 5.366, -10.655], [-6.292, -5.389, -10.631], [-4.78, -2.68, -10.615], [-4.701, 2.685, -10.615], [-3.12, 0.004, -10.494], [-6.325, 0.008, -10.468], [-1.579, 2.721, -10.295], [-4.748, 4.543, -9.985], [-1.575, -0.944, -9.947], [-6.314, 1.816, -9.937], [-4.708, -0.836, -9.87], [-3.12, 1.776, -9.766], [-6.303, -3.624, -9.755], [-1.535, 4.529, -9.736], [-4.725, 4.546, -8.008], [-1.555, -0.928, -7.966], [-6.292, 1.833, -7.961], [-4.714, -0.915, -7.911], [-6.275, -3.646, -7.85], [-3.16, 1.814, -7.842], [-1.578, 4.55, -7.826], [-3.138, -0.016, -7.318], [-4.733, 2.736, -7.328], [-6.278, 0.015, -7.312], [-3.159, 5.45, -7.32], [-1.569, 8.149, -7.312], [-4.704, -2.72, -7.312], [-1.578, 2.722, -7.274], [-4.712, -2.725, -5.437], [-6.283, 0.01, -5.433], [-3.14, -0.006, -5.438], [-4.728, 2.736, -5.446], [-0.004, -0.011, -5.436], [-1.571, 2.723, -5.407], [-3.16, 5.449, -5.441], [-6.287, -3.637, -4.753], [-1.573, 4.548, -4.757], [-4.715, -0.907, -4.753], [-6.29, 1.82, -4.749], [-1.576, -0.911, -4.748], [-3.153, 1.815, -4.758], [-4.72, 4.541, -4.745], [-6.291, -3.632, -2.798], [-1.573, 4.54, -2.798], [-4.718, -0.908, -2.798], [-6.291, 1.816, -2.798], [-1.573, -0.908, -2.798], [-3.145, 1.816, -2.798], [-4.718, 4.54, -2.798], [-4.718, -2.724, -2.226], [-6.291, 0.0, -2.226], [-3.145, 0.0, -2.226], [-4.718, 2.724, -2.226], [0.0, 0.0, -2.226], [-1.573, 2.724, -2.226], [-3.145, 5.448, -2.226], [-4.718, -2.724, -0.334], [-6.291, 0.0, -0.334], [-3.145, 0.0, -0.334], [-4.718, 2.724, -0.334], [0.0, 0.0, -0.334], [-1.573, 2.724, -0.334], [-3.145, 5.448, -0.334], [-6.291, -3.632, 0.334], [-1.573, 4.54, 0.334], [-4.718, -0.908, 0.334], [-6.291, 1.816, 0.334], [-1.573, -0.908, 0.334], [-3.145, 1.816, 0.334], [-4.718, 4.54, 0.334], [-6.291, -3.632, 2.3], [-1.573, 4.54, 2.3], [-4.718, -0.908, 2.3], [-6.291, 1.816, 2.3], [-1.573, -0.908, 2.3], [-3.145, 1.816, 2.3], [-4.718, 4.54, 2.3], [-4.718, -2.724, 2.872], [-6.291, 0.0, 2.872], [-3.145, 0.0, 2.872], [-4.718, 2.724, 2.872], [0.0, 0.0, 2.872], [-1.573, 2.724, 2.872], [-3.145, 5.448, 2.872], [-4.717, -2.723, 4.766], [-6.295, 0.003, 4.771], [-3.146, 0.002, 4.775], [-4.721, 2.727, 4.771], [0.002, -0.002, 4.766], [-1.574, 2.728, 4.764], [-3.147, 5.445, 4.771], [-6.293, -3.632, 5.411], [-1.573, 4.54, 5.432], [-4.724, -0.909, 5.422], [-6.29, 1.818, 5.435], [-1.568, -0.91, 5.421], [-3.145, 1.824, 5.425], [-4.721, 4.542, 5.432], [-6.293, -3.634, 7.37], [-3.136, 1.828, 7.396], [-1.559, -0.912, 7.393], [-4.729, -0.912, 7.394], [-1.573, 4.533, 7.406], [-4.728, 4.546, 7.408], [-6.288, 1.823, 7.412], [-3.145, -0.001, 7.905], [-4.738, -2.729, 7.948], [-6.288, -5.433, 7.951], [-1.555, 2.72, 7.962], [-3.146, 5.442, 7.958], [-6.299, 0.006, 7.969], [-4.71, 2.729, 7.976], [-3.152, -0.018, 9.777], [-3.149, 5.439, 9.859], [-4.675, 2.734, 9.875], [-6.311, 0.026, 9.87], [-6.301, -5.318, 9.884], [-4.848, -2.776, 9.882], [-1.448, 2.657, 9.898], [-1.614, -0.903, 10.506], [-4.709, -0.872, 10.52], [-6.288, -3.642, 10.533], [-3.122, 1.762, 10.554], [-4.74, 4.548, 10.596], [-6.265, 1.838, 10.617], [-1.569, 4.554, 10.642], [-3.058, 5.244, 12.785], [-6.204, -3.78, 12.797], [-3.06, -1.109, 12.777], [-4.634, 0.728, 12.809], [-7.003, 0.291, 12.843], [-2.269, 1.2, 12.844], [-1.463, 3.465, 12.879], [-6.223, 2.543, 12.928], [-5.393, 4.771, 12.926], [-3.83, 2.997, 12.99], [-2.245, 7.548, 12.987], [-5.413, -1.563, 13.008], [-3.301, 6.622, 14.89], [-1.727, 4.812, 14.844], [-0.931, 0.722, 14.908], [-5.659, -0.182, 14.919], [-4.075, -1.994, 14.933], [-4.865, 2.08, 14.936], [-3.299, 0.267, 14.854], [-4.065, 4.367, 14.959], [-6.443, -2.468, 14.952], [-2.5, 2.531, 14.948], [-7.222, 1.616, 14.977], [-6.447, 3.906, 14.944], [-7.507, 2.999, 16.963], [-2.772, 3.898, 16.959], [-4.35, -0.635, 16.95], [-5.143, 3.446, 16.959], [-6.71, -1.075, 16.952], [-2.001, -0.192, 16.928], [-5.135, -2.902, 16.964], [-2.0, 6.168, 16.962], [-3.568, 1.624, 16.953], [-1.203, 2.086, 16.969], [-4.347, 5.718, 16.973], [-5.924, 1.177, 16.983], [-2.246, 1.164, 18.96], [-5.408, 4.814, 18.987], [-6.972, 0.263, 19.024], [-6.183, -3.816, 18.982], [-3.036, 5.263, 18.978], [-4.614, 0.709, 18.989], [-1.46, 3.448, 18.966], [-3.037, -1.095, 18.991], [-6.199, 2.535, 18.99], [-3.826, 2.991, 18.946], [-5.396, -1.539, 18.966], [-2.254, 7.525, 18.97], [-4.865, 2.078, 20.967], [-6.448, -2.423, 20.989], [-3.282, 6.603, 21.022], [-2.514, 2.528, 20.949], [-4.086, -1.973, 21.041], [-7.234, 1.621, 21.065], [-4.085, 4.349, 20.958], [-5.644, -0.182, 21.088], [-0.906, 0.723, 20.996], [-6.449, 3.905, 21.023], [-1.718, 4.813, 21.044], [-3.291, 0.269, 21.013]]}, "structure_relaxed_in_r2scan": {"lattice_angstrom": [[-1.573, 8.172, 0.0], [-6.291, -5.448, 0.0], [-0.985, -3.988, 37.266]], "species": ["Si", "Si", "Si", "Ni", "Ni", "Ni", "Ni", "Ni", "Ni", "Ni", "Ni", "Ni", "Ni", "Ni", "Si", "Si", "Si", "Si", "Ni", "N", "N", "N", "N", "N", "N", "N", "Ga", "Ga", "Ga", "Ga", "Ga", "Ga", "Ga", "N", "N", "N", "N", "N", "N", "N", "Al", "Al", "Al", "Al", "Al", "Al", "Al", "N", "N", "N", "N", "N", "N", "N", "Ga", "Ga", "Ga", "Ga", "Ga", "Ga", "Ga", "N", "N", "N", "N", "N", "N", "N", "Al", "Al", "Al", "Al", "Al", "Al", "Al", "N", "N", "N", "N", "N", "N", "N", "Ga", "Ga", "Ga", "Ga", "Ga", "Ga", "Ga", "N", "N", "N", "N", "N", "N", "N", "Al", "Al", "Al", "Al", "Al", "Al", "Al", "N", "N", "N", "N", "N", "N", "N", "Ga", "Ga", "Ga", "Ga", "Ga", "Ga", "Ga", "N", "N", "N", "N", "N", "N", "N", "Al", "Al", "Al", "Al", "Al", "Al", "Al", "N", "N", "N", "N", "N", "N", "N", "Ga", "Ga", "Si", "Ga", "Ga", "Ga", "Ga", "Ni", "Ni", "Ni", "Ni", "Ni", "Ni", "Ni", "Ni", "Ni", "Si", "Si", "Si", "Ni", "Si", "Ni", "Ni", "Ni", "Ni", "Si", "Ni", "Ni", "Ni", "Ni", "Si", "Ni", "Ni", "Ni", "Ni", "Ni", "Ni", "Ni", "Ni", "Ni", "Si", "Si", "Si", "Ni", "Ni", "Ni", "Ni", "Ni", "Ni", "Ni", "Ni", "Ni", "Si", "Si", "Si", "Ni", "Ni", "Ni", "Ni", "Ni", "Ni", "Ni", "Ni", "Ni", "Si", "Si", "Si"], "cartesian_positions_angstrom": [[-6.518, 0.677, -14.405], [-4.967, 5.194, -14.323], [-1.892, 1.528, -14.314], [-1.016, 3.86, -14.298], [-2.602, -0.728, -14.312], [-1.793, 7.845, -14.288], [-4.251, 1.085, -14.201], [-2.616, 5.689, -14.245], [-5.837, -3.499, -14.003], [-4.926, -1.246, -14.067], [-5.753, 2.928, -13.987], [-3.412, 3.44, -13.913], [-6.578, -0.33, -12.335], [-2.864, 0.472, -12.32], [-4.344, 2.28, -12.286], [-0.475, 0.495, -12.311], [-2.533, 4.824, -12.286], [-5.464, -2.316, -12.215], [-1.467, 2.69, -12.242], [-3.105, 5.356, -10.643], [-6.306, -5.384, -10.606], [-4.78, -2.675, -10.593], [-4.698, 2.678, -10.579], [-3.116, 0.006, -10.433], [-6.323, 0.013, -10.437], [-1.571, 2.725, -10.285], [-4.742, 4.54, -9.999], [-1.573, -0.951, -9.95], [-6.323, 1.821, -9.938], [-4.709, -0.832, -9.864], [-3.112, 1.784, -9.77], [-6.304, -3.622, -9.76], [-1.535, 4.527, -9.742], [-4.723, 4.547, -7.994], [-1.552, -0.929, -7.943], [-6.292, 1.834, -7.941], [-4.717, -0.913, -7.889], [-6.274, -3.644, -7.835], [-3.157, 1.818, -7.826], [-1.576, 4.55, -7.813], [-3.135, -0.014, -7.329], [-4.731, 2.738, -7.334], [-6.279, 0.018, -7.317], [-3.158, 5.449, -7.323], [-1.568, 8.15, -7.314], [-4.703, -2.72, -7.317], [-1.575, 2.723, -7.284], [-4.71, -2.726, -5.426], [-6.282, 0.01, -5.423], [-3.138, -0.006, -5.43], [-4.726, 2.735, -5.436], [-0.002, -0.011, -5.423], [-1.568, 2.723, -5.401], [-3.158, 5.446, -5.43], [-6.285, -3.637, -4.759], [-1.571, 4.547, -4.764], [-4.713, -0.908, -4.761], [-6.288, 1.82, -4.754], [-1.575, -0.912, -4.754], [-3.15, 1.815, -4.766], [-4.719, 4.54, -4.75], [-6.291, -3.632, -2.798], [-1.573, 4.54, -2.798], [-4.718, -0.908, -2.798], [-6.291, 1.816, -2.798], [-1.573, -0.908, -2.798], [-3.145, 1.816, -2.798], [-4.718, 4.54, -2.798], [-4.718, -2.724, -2.226], [-6.291, 0.0, -2.226], [-3.145, 0.0, -2.226], [-4.718, 2.724, -2.226], [0.0, 0.0, -2.226], [-1.573, 2.724, -2.226], [-3.145, 5.448, -2.226], [-4.718, -2.724, -0.334], [-6.291, 0.0, -0.334], [-3.145, 0.0, -0.334], [-4.718, 2.724, -0.334], [0.0, 0.0, -0.334], [-1.573, 2.724, -0.334], [-3.145, 5.448, -0.334], [-6.291, -3.632, 0.334], [-1.573, 4.54, 0.334], [-4.718, -0.908, 0.334], [-6.291, 1.816, 0.334], [-1.573, -0.908, 0.334], [-3.145, 1.816, 0.334], [-4.718, 4.54, 0.334], [-6.291, -3.632, 2.3], [-1.573, 4.54, 2.3], [-4.718, -0.908, 2.3], [-6.291, 1.816, 2.3], [-1.573, -0.908, 2.3], [-3.145, 1.816, 2.3], [-4.718, 4.54, 2.3], [-4.718, -2.724, 2.872], [-6.291, 0.0, 2.872], [-3.145, 0.0, 2.872], [-4.718, 2.724, 2.872], [0.0, 0.0, 2.872], [-1.573, 2.724, 2.872], [-3.145, 5.448, 2.872], [-4.718, -2.729, 4.756], [-6.295, -0.0, 4.762], [-3.144, -0.004, 4.765], [-4.719, 2.721, 4.762], [0.004, -0.006, 4.756], [-1.571, 2.722, 4.754], [-3.146, 5.439, 4.762], [-6.293, -3.638, 5.42], [-1.572, 4.532, 5.439], [-4.726, -0.915, 5.424], [-6.289, 1.814, 5.442], [-1.565, -0.917, 5.425], [-3.142, 1.82, 5.43], [-4.721, 4.536, 5.438], [-6.294, -3.644, 7.364], [-3.134, 1.817, 7.383], [-1.556, -0.923, 7.377], [-4.732, -0.921, 7.376], [-1.572, 4.521, 7.396], [-4.728, 4.536, 7.396], [-6.288, 1.815, 7.401], [-3.145, -0.015, 7.911], [-4.738, -2.735, 7.962], [-6.288, -5.445, 7.971], [-1.556, 2.707, 7.988], [-3.144, 5.431, 7.974], [-6.299, -0.004, 7.986], [-4.706, 2.717, 7.992], [-3.153, -0.04, 9.763], [-3.146, 5.428, 9.854], [-4.662, 2.72, 9.875], [-6.307, 0.01, 9.868], [-6.296, -5.338, 9.882], [-4.854, -2.781, 9.867], [-1.446, 2.635, 9.905], [-1.619, -0.918, 10.541], [-4.702, -0.88, 10.562], [-6.275, -3.66, 10.55], [-3.125, 1.729, 10.6], [-4.744, 4.54, 10.611], [-6.254, 1.818, 10.644], [-1.569, 4.544, 10.678], [-3.05, 5.247, 12.809], [-6.221, -3.751, 12.808], [-3.035, -1.09, 12.735], [-4.639, 0.741, 12.755], [-7.014, 0.304, 12.844], [-2.29, 1.237, 12.853], [-1.458, 3.501, 12.919], [-6.237, 2.563, 12.913], [-5.383, 4.787, 12.902], [-3.829, 3.011, 13.054], [-2.264, 7.566, 13.022], [-5.399, -1.541, 13.047], [-3.307, 6.63, 14.899], [-1.73, 4.828, 14.878], [-0.941, 0.737, 14.905], [-5.654, -0.16, 14.92], [-4.066, -1.977, 14.92], [-4.864, 2.085, 14.926], [-3.304, 0.278, 14.834], [-4.074, 4.385, 14.97], [-6.441, -2.458, 14.965], [-2.489, 2.548, 14.966], [-7.218, 1.627, 14.969], [-6.448, 3.918, 14.933], [-7.508, 3.016, 16.946], [-2.773, 3.917, 16.966], [-4.346, -0.623, 16.941], [-5.147, 3.452, 16.952], [-6.713, -1.063, 16.962], [-2.005, -0.185, 16.923], [-5.128, -2.892, 16.954], [-1.99, 6.18, 16.966], [-3.566, 1.632, 16.943], [-1.204, 2.099, 16.994], [-4.348, 5.725, 16.997], [-5.928, 1.191, 17.001], [-2.251, 1.168, 18.963], [-5.416, 4.826, 19.0], [-6.971, 0.268, 19.048], [-6.185, -3.801, 18.986], [-3.033, 5.288, 18.986], [-4.615, 0.721, 18.986], [-1.476, 3.462, 18.985], [-3.05, -1.085, 19.004], [-6.216, 2.546, 18.991], [-3.834, 3.004, 18.921], [-5.406, -1.531, 18.94], [-2.264, 7.538, 18.946], [-4.878, 2.095, 20.955], [-6.448, -2.406, 20.987], [-3.294, 6.618, 21.036], [-2.527, 2.521, 20.948], [-4.094, -1.966, 21.066], [-7.255, 1.622, 21.072], [-4.076, 4.354, 20.951], [-5.63, -0.175, 21.097], [-0.901, 0.728, 20.993], [-6.447, 3.917, 21.041], [-1.725, 4.818, 21.069], [-3.299, 0.282, 21.011]]}}, {"contact_face": "(111)", "contact_strains_percent": [-1.9, -1.9], "area_angstrom2": 60.0, "formula": "Al28Ga35N63Ni57Si23", "electron_barrier_eV": 2.48, "hole_barrier_eV": 1.7, "interface_energy_J_per_m2": 1.78, "rough_electron_barrier_at_the_opposite_face_eV": 1.14, "k_mesh": [4, 4, 1], "largest_force_eV_per_angstrom": 0.11, "relaxation_settled": true, "thickest_mixed_layer_angstrom": 0.0, "contact_atoms": 80, "contact_atoms_over_3.6_angstrom_from_the_semiconductors": 60, "structure_from_the_learned_potential": {"lattice_angstrom": [[-1.573, 8.172, 0.0], [-6.291, -5.448, 0.0], [2.134, 3.64, 37.374]], "species": ["Si", "Si", "Si", "Ni", "Ni", "Ni", "Ni", "Ni", "Ni", "Ni", "Ni", "Ni", "Ni", "Si", "Ni", "Ni", "Si", "Si", "Si", "Ni", "N", "N", "N", "N", "N", "N", "N", "Ga", "Ga", "Ga", "Ga", "Ga", "Ga", "Ga", "N", "N", "N", "N", "N", "N", "N", "Al", "Al", "Al", "Al", "Al", "Al", "Al", "N", "N", "N", "N", "N", "N", "N", "Ga", "Ga", "Ga", "Ga", "Ga", "Ga", "Ga", "N", "N", "N", "N", "N", "N", "N", "Al", "Al", "Al", "Al", "Al", "Al", "Al", "N", "N", "N", "N", "N", "N", "N", "Ga", "Ga", "Ga", "Ga", "Ga", "Ga", "Ga", "N", "N", "N", "N", "N", "N", "N", "Al", "Al", "Al", "Al", "Al", "Al", "Al", "N", "N", "N", "N", "N", "N", "N", "Ga", "Ga", "Ga", "Ga", "Ga", "Ga", "Ga", "N", "N", "N", "N", "N", "N", "N", "Al", "Al", "Al", "Al", "Al", "Al", "Al", "N", "N", "N", "N", "N", "N", "N", "Ga", "Ga", "Ga", "Ga", "Ga", "Ga", "Ga", "Ni", "Ni", "Ni", "Ni", "Ni", "Si", "Si", "Ni", "Ni", "Ni", "Si", "Si", "Ni", "Ni", "Ni", "Ni", "Ni", "Ni", "Si", "Si", "Ni", "Ni", "Ni", "Si", "Si", "Si", "Si", "Ni", "Ni", "Ni", "Ni", "Ni", "Ni", "Ni", "Ni", "Ni", "Si", "Si", "Si", "Ni", "Ni", "Ni", "Ni", "Ni", "Ni", "Ni", "Ni", "Ni", "Si", "Si", "Si", "Ni", "Ni", "Ni", "Ni", "Ni", "Ni", "Ni", "Ni", "Ni"], "cartesian_positions_angstrom": [[-6.876, -0.832, -14.434], [-5.327, 3.693, -14.276], [-2.145, 0.002, -14.278], [-1.38, 2.201, -14.355], [-3.722, 1.73, -14.329], [-6.068, 1.447, -14.304], [-4.612, -0.459, -14.288], [-5.351, -2.744, -14.253], [-6.092, -4.97, -14.242], [-2.137, 6.405, -14.022], [-2.975, 4.005, -13.977], [-3.003, -2.218, -13.849], [-0.761, 3.61, -12.524], [-2.492, 2.254, -12.367], [-4.826, 2.453, -12.343], [-3.416, 0.146, -12.333], [-7.279, 2.199, -12.333], [-4.712, -1.943, -12.294], [-3.049, 5.398, -12.308], [-5.997, 0.236, -12.252], [-1.652, 2.673, -10.677], [-7.81, 2.67, -10.667], [-4.706, -2.647, -10.625], [-3.137, 5.442, -10.582], [-4.741, 2.741, -10.429], [-3.132, 0.006, -10.423], [-6.29, -0.009, -10.373], [-6.297, -3.644, -10.032], [-1.556, -0.876, -9.894], [-4.755, 4.546, -9.89], [-1.559, 4.494, -9.872], [-3.208, 1.796, -9.767], [-6.263, 1.803, -9.77], [-4.702, -0.864, -9.758], [-6.293, -3.637, -8.025], [-1.551, -0.913, -7.937], [-4.723, 4.56, -7.933], [-1.587, 4.518, -7.924], [-3.142, 1.818, -7.849], [-6.295, 1.825, -7.844], [-4.717, -0.914, -7.839], [-4.729, -2.734, -7.324], [-1.56, 2.715, -7.321], [-3.146, 5.448, -7.325], [-6.293, -5.436, -7.321], [-6.304, -0.004, -7.296], [-4.718, 2.742, -7.293], [-3.132, -0.01, -7.292], [-4.727, -2.735, -5.444], [-6.299, -0.0, -5.422], [-3.14, -0.004, -5.42], [-4.716, 2.732, -5.42], [-0.007, 0.012, -5.442], [-1.562, 2.722, -5.443], [-3.147, 5.449, -5.445], [-6.292, -3.632, -4.743], [-1.577, 4.538, -4.75], [-4.721, -0.912, -4.756], [-6.295, 1.821, -4.754], [-1.569, -0.909, -4.748], [-3.141, 1.817, -4.753], [-4.72, 4.546, -4.749], [-6.291, -3.632, -2.798], [-1.573, 4.54, -2.798], [-4.718, -0.908, -2.798], [-6.291, 1.816, -2.798], [-1.573, -0.908, -2.798], [-3.145, 1.816, -2.798], [-4.718, 4.54, -2.798], [-4.718, -2.724, -2.226], [-6.291, 0.0, -2.226], [-3.145, 0.0, -2.226], [-4.718, 2.724, -2.226], [0.0, 0.0, -2.226], [-1.573, 2.724, -2.226], [-3.145, 5.448, -2.226], [-4.718, -2.724, -0.334], [-6.291, 0.0, -0.334], [-3.145, 0.0, -0.334], [-4.718, 2.724, -0.334], [0.0, 0.0, -0.334], [-1.573, 2.724, -0.334], [-3.145, 5.448, -0.334], [-6.291, -3.632, 0.334], [-1.573, 4.54, 0.334], [-4.718, -0.908, 0.334], [-6.291, 1.816, 0.334], [-1.573, -0.908, 0.334], [-3.145, 1.816, 0.334], [-4.718, 4.54, 0.334], [-6.291, -3.632, 2.3], [-1.573, 4.54, 2.3], [-4.718, -0.908, 2.3], [-6.291, 1.816, 2.3], [-1.573, -0.908, 2.3], [-3.145, 1.816, 2.3], [-4.718, 4.54, 2.3], [-4.718, -2.724, 2.872], [-6.291, 0.0, 2.872], [-3.145, 0.0, 2.872], [-4.718, 2.724, 2.872], [0.0, 0.0, 2.872], [-1.573, 2.724, 2.872], [-3.145, 5.448, 2.872], [-4.721, -2.721, 4.768], [-6.293, -0.002, 4.768], [-3.15, -0.002, 4.77], [-4.718, 2.724, 4.771], [-0.002, 0.003, 4.768], [-1.573, 2.724, 4.767], [-3.144, 5.448, 4.769], [-6.291, -3.628, 5.432], [-1.572, 4.537, 5.431], [-4.722, -0.908, 5.436], [-6.294, 1.813, 5.422], [-1.575, -0.907, 5.425], [-3.142, 1.814, 5.427], [-4.721, 4.545, 5.423], [-1.575, -0.907, 7.391], [-6.29, -3.627, 7.399], [-6.295, 1.811, 7.388], [-1.571, 4.534, 7.4], [-4.721, 4.545, 7.39], [-3.14, 1.813, 7.397], [-4.722, -0.909, 7.409], [-4.72, 2.725, 7.922], [-0.001, 0.005, 7.946], [-3.142, 5.448, 7.948], [-3.148, -0.005, 7.965], [-6.298, -0.001, 7.975], [-4.721, -2.725, 7.978], [-1.569, 2.722, 7.983], [-4.719, 2.73, 9.815], [-6.29, -5.442, 9.843], [-3.136, 5.447, 9.847], [-3.154, -0.014, 9.874], [-6.311, 0.012, 9.886], [-4.716, -2.73, 9.892], [-1.575, 2.711, 9.894], [-3.181, 1.816, 10.514], [-4.694, 4.522, 10.517], [-6.279, 1.852, 10.518], [-1.553, -0.912, 10.52], [-4.747, -0.904, 10.582], [-1.595, 4.531, 10.616], [-6.286, -3.655, 10.624], [-2.992, 5.962, 12.786], [-0.66, 0.094, 12.808], [-6.08, 3.083, 12.859], [-3.701, 3.671, 12.868], [-4.304, 1.337, 12.895], [-2.839, -0.456, 12.986], [-6.814, 0.903, 13.023], [-1.29, 4.204, 13.004], [-6.06, -3.151, 13.004], [-5.084, -0.933, 13.021], [-2.065, 1.998, 13.056], [-3.764, -2.85, 13.055], [-1.891, 6.84, 14.933], [-2.698, -1.781, 14.956], [-1.907, 0.49, 14.99], [-5.792, 1.827, 14.976], [-5.051, 4.091, 15.0], [-3.453, 2.335, 15.023], [-5.819, -4.528, 14.949], [-2.678, 4.582, 14.939], [-6.565, -0.424, 15.037], [-1.096, 2.772, 15.056], [-5.044, -2.269, 15.085], [-4.265, 0.054, 15.119], [-1.608, -0.876, 17.03], [-6.332, -1.791, 17.074], [-4.767, 2.753, 17.048], [-4.756, -3.611, 17.068], [-3.184, 0.945, 17.047], [-1.627, 5.482, 17.01], [-0.826, 1.389, 17.051], [-5.558, 0.492, 17.064], [-3.97, 5.023, 17.005], [-7.134, 2.302, 17.004], [-3.956, -1.331, 17.054], [-2.406, 3.211, 17.049], [-3.709, -2.693, 19.051], [-2.129, 1.848, 19.058], [-6.869, 0.935, 19.048], [-0.56, 0.028, 19.091], [-5.273, -0.897, 19.062], [-3.729, 3.674, 19.052], [-2.912, -0.405, 19.068], [-1.36, 4.099, 19.059], [-6.082, 3.197, 19.068], [-2.916, 5.935, 19.054], [-6.072, -3.16, 19.104], [-4.509, 1.391, 19.064], [-5.813, -4.518, 21.197], [-4.232, 0.025, 21.044], [-2.669, 4.56, 21.063], [-2.668, -1.77, 21.05], [-1.075, 2.73, 21.155], [-5.842, 1.862, 21.098], [-5.03, -2.255, 21.13], [-3.45, 2.29, 21.039], [-1.877, 6.852, 21.144], [-5.05, 4.132, 21.092], [-1.853, 0.498, 21.145], [-6.601, -0.432, 21.024]]}, "structure_relaxed_in_r2scan": {"lattice_angstrom": [[-1.573, 8.172, 0.0], [-6.291, -5.448, 0.0], [2.15, 3.656, 37.378]], "species": ["Si", "Si", "Si", "Ni", "Ni", "Ni", "Ni", "Ni", "Ni", "Ni", "Ni", "Ni", "Ni", "Si", "Ni", "Ni", "Si", "Si", "Si", "Ni", "N", "N", "N", "N", "N", "N", "N", "Ga", "Ga", "Ga", "Ga", "Ga", "Ga", "Ga", "N", "N", "N", "N", "N", "N", "N", "Al", "Al", "Al", "Al", "Al", "Al", "Al", "N", "N", "N", "N", "N", "N", "N", "Ga", "Ga", "Ga", "Ga", "Ga", "Ga", "Ga", "N", "N", "N", "N", "N", "N", "N", "Al", "Al", "Al", "Al", "Al", "Al", "Al", "N", "N", "N", "N", "N", "N", "N", "Ga", "Ga", "Ga", "Ga", "Ga", "Ga", "Ga", "N", "N", "N", "N", "N", "N", "N", "Al", "Al", "Al", "Al", "Al", "Al", "Al", "N", "N", "N", "N", "N", "N", "N", "Ga", "Ga", "Ga", "Ga", "Ga", "Ga", "Ga", "N", "N", "N", "N", "N", "N", "N", "Al", "Al", "Al", "Al", "Al", "Al", "Al", "N", "N", "N", "N", "N", "N", "N", "Ga", "Ga", "Ga", "Ga", "Ga", "Ga", "Ga", "Ni", "Ni", "Ni", "Ni", "Ni", "Si", "Si", "Ni", "Ni", "Ni", "Si", "Si", "Ni", "Ni", "Ni", "Ni", "Ni", "Ni", "Si", "Si", "Ni", "Ni", "Ni", "Si", "Si", "Si", "Si", "Ni", "Ni", "Ni", "Ni", "Ni", "Ni", "Ni", "Ni", "Ni", "Si", "Si", "Si", "Ni", "Ni", "Ni", "Ni", "Ni", "Ni", "Ni", "Ni", "Ni", "Si", "Si", "Si", "Ni", "Ni", "Ni", "Ni", "Ni", "Ni", "Ni", "Ni", "Ni"], "cartesian_positions_angstrom": [[-6.887, -0.841, -14.438], [-5.334, 3.658, -14.32], [-2.173, -0.007, -14.314], [-1.395, 2.204, -14.371], [-3.726, 1.73, -14.314], [-6.089, 1.435, -14.291], [-4.621, -0.477, -14.264], [-5.337, -2.769, -14.256], [-6.114, -4.982, -14.227], [-2.156, 6.408, -14.019], [-2.968, 4.012, -13.98], [-3.015, -2.243, -13.884], [-0.71, 3.548, -12.552], [-2.492, 2.273, -12.384], [-4.868, 2.462, -12.348], [-3.413, 0.2, -12.328], [-7.259, 2.191, -12.332], [-4.711, -1.95, -12.302], [-3.095, 5.41, -12.33], [-5.984, 0.196, -12.253], [-1.648, 2.68, -10.654], [-7.803, 2.663, -10.65], [-4.7, -2.643, -10.609], [-3.14, 5.443, -10.587], [-4.738, 2.741, -10.402], [-3.134, 0.007, -10.396], [-6.292, -0.006, -10.345], [-6.295, -3.646, -10.044], [-1.556, -0.877, -9.902], [-4.752, 4.545, -9.893], [-1.561, 4.498, -9.883], [-3.196, 1.802, -9.776], [-6.262, 1.804, -9.767], [-4.705, -0.866, -9.761], [-6.29, -3.635, -8.009], [-1.55, -0.915, -7.925], [-4.722, 4.563, -7.918], [-1.59, 4.522, -7.911], [-3.141, 1.818, -7.838], [-6.295, 1.827, -7.827], [-4.717, -0.913, -7.825], [-4.728, -2.734, -7.327], [-1.558, 2.716, -7.328], [-3.146, 5.449, -7.325], [-6.294, -5.434, -7.325], [-6.305, -0.003, -7.304], [-4.715, 2.744, -7.3], [-3.13, -0.01, -7.302], [-4.725, -2.735, -5.432], [-6.298, -0.001, -5.415], [-3.139, -0.005, -5.415], [-4.714, 2.731, -5.413], [-0.006, 0.011, -5.431], [-1.56, 2.723, -5.434], [-3.145, 5.449, -5.432], [-6.291, -3.632, -4.748], [-1.575, 4.537, -4.755], [-4.72, -0.912, -4.762], [-6.293, 1.821, -4.761], [-1.568, -0.909, -4.753], [-3.139, 1.816, -4.76], [-4.719, 4.545, -4.754], [-6.291, -3.632, -2.798], [-1.573, 4.54, -2.798], [-4.718, -0.908, -2.798], [-6.291, 1.816, -2.798], [-1.573, -0.908, -2.798], [-3.145, 1.816, -2.798], [-4.718, 4.54, -2.798], [-4.718, -2.724, -2.226], [-6.291, 0.0, -2.226], [-3.145, 0.0, -2.226], [-4.718, 2.724, -2.226], [0.0, 0.0, -2.226], [-1.573, 2.724, -2.226], [-3.145, 5.448, -2.226], [-4.718, -2.724, -0.334], [-6.291, 0.0, -0.334], [-3.145, 0.0, -0.334], [-4.718, 2.724, -0.334], [0.0, 0.0, -0.334], [-1.573, 2.724, -0.334], [-3.145, 5.448, -0.334], [-6.291, -3.632, 0.334], [-1.573, 4.54, 0.334], [-4.718, -0.908, 0.334], [-6.291, 1.816, 0.334], [-1.573, -0.908, 0.334], [-3.145, 1.816, 0.334], [-4.718, 4.54, 0.334], [-6.291, -3.632, 2.3], [-1.573, 4.54, 2.3], [-4.718, -0.908, 2.3], [-6.291, 1.816, 2.3], [-1.573, -0.908, 2.3], [-3.145, 1.816, 2.3], [-4.718, 4.54, 2.3], [-4.718, -2.724, 2.872], [-6.291, 0.0, 2.872], [-3.145, 0.0, 2.872], [-4.718, 2.724, 2.872], [0.0, 0.0, 2.872], [-1.573, 2.724, 2.872], [-3.145, 5.448, 2.872], [-4.724, -2.718, 4.758], [-6.295, -0.003, 4.758], [-3.154, -0.001, 4.759], [-4.721, 2.725, 4.761], [-0.004, 0.006, 4.759], [-1.574, 2.725, 4.758], [-3.145, 5.448, 4.759], [-6.294, -3.626, 5.44], [-1.574, 4.537, 5.441], [-4.726, -0.906, 5.447], [-6.298, 1.812, 5.426], [-1.579, -0.905, 5.428], [-3.143, 1.816, 5.432], [-4.725, 4.547, 5.426], [-1.584, -0.904, 7.377], [-6.296, -3.623, 7.396], [-6.304, 1.812, 7.375], [-1.579, 4.536, 7.397], [-4.729, 4.55, 7.377], [-3.146, 1.816, 7.385], [-4.734, -0.904, 7.407], [-4.728, 2.727, 7.923], [-0.011, 0.006, 7.957], [-3.151, 5.452, 7.959], [-3.154, 0.0, 7.979], [-6.31, 0.005, 8.0], [-4.725, -2.721, 7.999], [-1.578, 2.722, 8.005], [-4.732, 2.732, 9.79], [-6.301, -5.445, 9.831], [-3.155, 5.455, 9.835], [-3.161, -0.002, 9.867], [-6.327, 0.023, 9.9], [-4.717, -2.726, 9.9], [-1.586, 2.709, 9.902], [-3.204, 1.825, 10.544], [-4.696, 4.515, 10.542], [-6.289, 1.868, 10.546], [-1.567, -0.905, 10.55], [-4.752, -0.891, 10.593], [-1.622, 4.539, 10.642], [-6.291, -3.664, 10.641], [-2.956, 5.953, 12.814], [-0.673, 0.109, 12.818], [-6.06, 3.069, 12.821], [-3.697, 3.652, 12.818], [-4.307, 1.326, 12.877], [-2.829, -0.476, 12.983], [-6.791, 0.914, 13.072], [-1.269, 4.209, 13.005], [-6.06, -3.161, 13.011], [-5.064, -0.963, 13.021], [-2.072, 2.011, 13.091], [-3.755, -2.89, 13.089], [-1.884, 6.844, 14.948], [-2.689, -1.788, 14.953], [-1.895, 0.49, 14.997], [-5.779, 1.836, 14.994], [-5.035, 4.075, 15.014], [-3.45, 2.329, 15.011], [-5.814, -4.541, 14.926], [-2.68, 4.584, 14.91], [-6.546, -0.424, 15.039], [-1.094, 2.783, 15.064], [-5.041, -2.284, 15.084], [-4.257, 0.051, 15.094], [-1.596, -0.881, 17.05], [-6.323, -1.798, 17.094], [-4.755, 2.75, 17.087], [-4.751, -3.616, 17.069], [-3.178, 0.94, 17.032], [-1.615, 5.468, 16.997], [-0.812, 1.383, 17.046], [-5.542, 0.485, 17.068], [-3.956, 5.025, 17.003], [-7.118, 2.3, 17.0], [-3.947, -1.332, 17.033], [-2.407, 3.211, 17.044], [-3.701, -2.696, 19.032], [-2.123, 1.847, 19.034], [-6.854, 0.927, 19.026], [-0.54, 0.018, 19.091], [-5.254, -0.905, 19.067], [-3.716, 3.675, 19.068], [-2.896, -0.411, 19.057], [-1.35, 4.093, 19.065], [-6.069, 3.2, 19.074], [-2.895, 5.928, 19.058], [-6.068, -3.168, 19.119], [-4.495, 1.386, 19.074], [-5.804, -4.515, 21.198], [-4.222, 0.022, 21.044], [-2.661, 4.557, 21.08], [-2.661, -1.77, 21.048], [-1.076, 2.728, 21.168], [-5.838, 1.869, 21.096], [-5.02, -2.257, 21.135], [-3.442, 2.283, 21.053], [-1.861, 6.849, 21.151], [-5.04, 4.139, 21.103], [-1.839, 0.498, 21.127], [-6.592, -0.427, 21.02]]}}], "notes_on_the_results": {"notes": ["the search could add or remove atoms at the chemical potentials given, as if from a reservoir, and the interface energy includes what that gained; had the two crystals been their only source, with pure elements left over or the alloy's proportions shifted, the same cells would give 2.22 J/m², or less if those elements reacted in turn"]}, "run_times": ["structure search with the learned potential PET-MAD, 2 runs (205 to 206 atoms): 1,299 to 1,330 s each on 16 vCPUs (AMD EPYC).", "r²SCAN relaxation in our DFT code, 2 runs (205 to 206 atoms): 322 to 483 s each on 16 vCPUs (AMD EPYC).", "r²SCAN single point in our DFT code (205 atoms): 3,394 s on 16 vCPUs (AMD EPYC).", "r²SCAN single point in our DFT code (206 atoms): 322 s on 16 vCPUs (AMD EPYC)."]}